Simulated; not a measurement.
{"formula": "SmPdSb", "space_group": "P6_3/mmc", "property": "plasma frequency and Fermi velocity", "method": {"name": "r²SCAN", "program": "Our DFT code and BoltzTraP2 26.3.1", "known_error": "In our tests on 28 metals, its plasma frequencies missed the measured ones by 13% in the median and were mostly too high, most of all in the magnets Fe and FeSn, at 1.7 and 2.6 times the measured."}, "notes": ["BoltzTraP2 interpolated the bands from 5100 irreducible k-points. The sums over the Fermi surface are at 300 K, without spin–orbit coupling. The plasma frequency is Drude's, unscreened. All electrons are taken to have one mean free path λ, which isn't calculated. Correlations that make electrons heavier are left out.", "The remaining notes are on the crystal's structure and ground state.", "A real form can lie above another if it is made at high pressure or temperature. DFT can also misrank two forms, as r²SCAN puts rutile above anatase, and hcp Co above bcc.", "Sm is calculated as trivalent, with its 4f electrons held in the core, so their moment and levels are left out. Its PAW file is pslibrary's, regenerated with an added f projector that was set by agreement with VASP.", "The ground state's values with spin–orbit coupling are our DFT code's without it, plus the changes that VASP finds in r²SCAN, since our DFT code can't add it with our PAW files that hold 4f electrons in the core."], "values": {"plasma_frequency_eV": 1.81, "rms_fermi_velocity_1e5_m_per_s": 2.77, "resistivity_times_mean_free_path_1e-16_ohm_m2": 60.9, "lowest_plasma_frequency_eV": 1.19, "highest_plasma_frequency_eV": 2.05, "resistivity_times_mean_free_path_along_best_axis_1e-16_ohm_m2": 51.7, "resistivity_times_mean_free_path_along_worst_axis_1e-16_ohm_m2": 94.5}, "structure": {"cell": {"a": 4.563, "c": 7.886}, "sites": [["Sm", "2a", 0, 0, 0], ["Pd", "2c", "1/3", "2/3", 0.25], ["Sb", "2d", "1/3", "2/3", 0.75]], "relaxed_in": "r²SCAN", "starting_structure": "a calculated one from the Materials Project"}, "ground_state": {"method": "r²SCAN", "program": "our DFT code", "energy_above_hull_meV_per_atom": 73, "magnetic_order_without_4f_moments": "none"}, "notes_on_the_results": {"notes": ["The plasma frequency is 2.05 eV in the ab plane and 1.19 along c, with a root mean square of 1.81. On their own k-mesh, these sums have 0.39 states per eV and atom at the Fermi level.", "The resistivity times λ is 51.7 × 10⁻¹⁶ Ω m² in the ab plane and 94.5 along c, with a harmonic mean of 60.9.", "The remaining notes are on the crystal's structure and ground state.", "The crystal lies 73 meV per atom above another structure of this formula, one built by analogy with a form of YPdSb, in space group F-43m."]}, "run_times": {"this_property": ["Our DFT code, r²SCAN single point with band energies, 2 runs (6 atoms, 405 k-points): 15 s (bands at 56 k-points) and 18 s (bands at 135 k-points) on 4 vCPUs (AMD EPYC).", "Our DFT code, r²SCAN single point with band energies, 11 runs (6 atoms, 405 k-points): from 8 s (bands at 308 k-points) to 24 s (bands at 1,700 k-points) on 16 vCPUs (AMD EPYC), summing to 3.0 min.", "BoltzTraP2, band interpolation and Boltzmann transport, 5 runs (6 atoms, 6 bands): from 6 s (56 irreducible k-points) to 36 s (1,848 irreducible k-points) on 4 vCPUs (Intel Xeon), summing to 63 s.", "BoltzTraP2, band interpolation and Boltzmann transport (6 atoms, 6 bands, 5,100 irreducible k-points): 2.7 min on 32 vCPUs (Intel Xeon).", "Together these used 2.3 vCPU-hours."]}}